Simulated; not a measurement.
{"formula": "(NH4)2ZnF4", "space_group": "P2_1/c", "property": "relaxed structure and formation energy", "method": {"name": "r²SCAN+rVV10", "program": "dft", "known_error": "On layered crystals in our tests, it missed measured formation enthalpies by 0.08 eV per atom and volumes by 1.9% on average. Its competing phases and elements may have used any of our builds. Put on one zero, their energies agreed within 0.13 meV per atom in nine of ten, but about one magnetic run in fifty ended in another state."}, "notes": ["A learned potential took the relaxation's first steps, and DFT finished it. No distortion of lower symmetry was looked for, except any that an order of spins or orbitals brings, so the crystal may be unstable against one.", "The hull is built from a list of measured and predicted phases of these elements, in the same method. Most of those were relaxed by a learned potential and then loosely by DFT, which in a few left the potential's cell as it was.", "The formation energy leaves out zero-point energy, which matters with so much hydrogen, and in our tests those of compounds rich in N–H bonds lay 0.06 to 0.19 eV per atom below their measured enthalpies.", "A label such as H1 counts that element's sites, in the structure's order.", "Our list of phases has no other structure of this formula, so none was compared.", "The gap in r²SCAN+rVV10 is typically 20 to 30% too narrow, by our tests."], "values": {"formation_energy_eV_per_atom": -1.304, "energy_above_hull_meV_per_atom": 0, "cohesive_energy_eV_per_atom": 3.54, "band_gap_eV": 4.91, "gap_is_direct": true, "least_direct_gap_eV": 4.91, "density_g_per_cm3": 2.6, "volume_Å3_per_atom": 7.56, "magnetic_order": "none", "dimensions_of_bonding": 2, "is_polar": false, "nearest_neighbours_Å": {"N–H": 1.03, "H–F": 1.73, "Zn–F": 2.02}, "neighbours": {"N": "4 H at 1.03 Å", "H1 and H3": "1 N at 1.03 Å, facing 1 F at 1.73 Å (N–H···F 165 to 175°)", "H2 and H4": "1 N at 1.03 Å, facing 1 F at 1.77 to 1.81 Å (N–H···F 160°)", "Zn": "6 F (2 at 2.02, 2 at 2.04 and 2 at 2.05 Å) [ZnF₆ octahedron]", "F1": "1 H at 1.73 Å (bonded to another atom) and 2 Zn at 2.04 and 2.05 Å (Zn–F–Zn 169°)", "F2": "3 H (1 at 1.73, 1 at 1.77 and 1 at 1.81 Å) (bonded to other atoms) and 1 Zn at 2.02 Å"}, "lowest_mixture_of_other_formulas": [{"formula": "NH4F", "space_group": "P-43m", "share_of_atoms": 0.8, "formation_energy_eV_per_atom": -0.962, "structure_is_from": "our own calculations"}, {"formula": "ZnF2", "space_group": "P4_2/mnm", "share_of_atoms": 0.2, "formation_energy_eV_per_atom": -2.619, "structure_is_from": "the Materials Project"}], "energy_above_that_mixture_meV_per_atom": -10}, "structure": {"cell": {"a": 7.232, "b": 5.786, "c": 5.73, "beta": 108.91}, "sites": [["N", "4e", 0.3086, 0.0057, 0.6277], ["H", "4e", 0.2054, 0.5885, 0.1764], ["H", "4e", 0.2933, 0.5258, 0.9457], ["H", "4e", 0.2843, 0.1802, 0.6421], ["H", "4e", 0.4487, 0.531, 0.2388], ["Zn", "2a", 0, 0, 0], ["F", "4e", 0.0169, 0.7319, 0.2389], ["F", "4e", 0.294, 0.0204, 0.1342]], "relaxed_in": "r²SCAN+rVV10", "before_relaxation": {"source": "a guess, made by putting other elements into another crystal's structure, and relaxing or resizing it with learned potentials", "space_group": "P2_1/c", "cell": {"a": 7.392, "b": 5.828, "c": 5.854, "beta": 111.29}, "sites": [["N", "4e", 0.3116, 0.005, 0.6395], ["H", "4e", 0.215, 0.5904, 0.1911], ["H", "4e", 0.2862, 0.5251, 0.9575], ["H", "4e", 0.287, 0.1777, 0.655], ["H", "4e", 0.4542, 0.5296, 0.2425], ["Zn", "2a", 0, 0, 0], ["F", "4e", 0.0228, 0.7288, 0.2378], ["F", "4e", 0.2893, 0.0274, 0.1484]]}}, "notes_on_the_results": {"notes": ["Through its 6 F, Zn shares corners with 4 Zn (Zn–F–Zn 169°). That count leaves out N.", "The strongest bonds, judged by their lengths, form layers and separate NH₄ groups, and the shortest contact between those is H–F at 1.73 Å. Between atoms other than H it is N–F at 2.74 Å.", "The formation energy is relative to N₂ molecules, H₂ molecules, hcp Zn and F₂ molecules.", "The NH₄F in the mixture lies 11 meV per atom below a measured form, which is in space group P6_3mc (COD 2107259).", "No moments survive from a start with parallel spins.", "The band gap is direct, at Γ. The valence bands are as high at the zone-boundary point k = (0.5, 0, 0), to within 0.01 eV. Here k is in the reciprocal axes of the conventional cell."]}, "run_times": {"relaxation_and_ground_state": ["The learned potential PET-MAD, first guess at the structure, which DFT may not use (30 atoms): 15 s on 4 vCPUs (AMD EPYC).", "r²SCAN+rVV10 single point (30 atoms, 48 k-points, spin-polarised): 12 s on 16 vCPUs (Intel Xeon).", "r²SCAN+rVV10 relaxation, 2 runs (30 atoms): 7 s (160 k-points, 2 steps) and 30 s (48 k-points, 9 steps) on 16 vCPUs.", "r²SCAN+rVV10 single point with band energies, 2 runs (30 atoms, 48 k-points): 5 s (bands at 20 k-points) and 18 s (bands at 113 k-points) on 16 vCPUs.", "Together these used 20 vCPU-minutes."]}}